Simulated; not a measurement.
{"formula": "BaYCuCoO5", "space_group": "P4/nmm", "property": "band gap and magnetic moments under pressure", "method": {"name": "r²SCAN+U (U = 2.3 eV on Co), from cells of slightly less and more volume with the shape and atoms relaxed, at 0 K", "program": "dft", "known_error": "In our tests of r²SCAN on nine mostly stiff crystals without moments, the gap's dE/d ln V was on average 1.0 eV from the measured one and its dE/dP 7 meV per GPa, though a soft crystal's error per GPa can be many times that, and those tests say nothing of a magnet's slopes."}, "notes": ["The remaining notes are on the crystal's structure and ground state.", "r²SCAN binds monovalent Cu in oxides too weakly against divalent Cu and the metal, by about 0.1 eV for each Cu atom in our test against measurement. So it makes Cu₂O unstable against CuO and Cu, though the real one is stable.", "r²SCAN+U can choose the wrong magnetic order, or give one to a crystal that really has none."], "caution": "Some of these results are doubtful; see the notes after them.", "values": {"gap_slope_with_pressure_meV_per_GPa": -4.7, "gap_slope_with_log_volume_eV": 0.61, "least_direct_gap_slope_with_log_volume_eV": null, "log_moment_slope_with_log_volume": 0.17, "hydrostatic_bulk_modulus_GPa": 129}, "structure": {"origin_choice": 2, "cell": {"a": 5.481, "c": 7.53}, "sites": [["Ba", "2a", 0.75, 0.25, 0], ["Y", "2b", 0.75, 0.25, 0.5], ["Cu", "2c", 0.25, 0.25, 0.2864], ["Co", "2c", 0.25, 0.25, 0.7498], ["O", "2c", 0.25, 0.25, 0.9881], ["O", "8j", 0.0015, 0.0015, 0.6871]], "relaxed_in": "r²SCAN+U (U = 2.3 eV on Co)", "starting_structure": "a calculated one from the Alexandria database"}, "ground_state": {"method": "r²SCAN+U", "program": "dft", "energy_above_hull_meV_per_atom": 8, "band_gap_eV": 0.89, "magnetic_order": "antiferromagnetic"}, "notes_on_the_results": {"notes": ["With 2% less and more volume (steps of 0.02 in ln V), and the shape and atoms relaxed, in the same magnetic order, the pressure changes by +2.75 and −2.41 GPa, which is a bulk modulus of 129 GPa. Each 1% of volume changes a by 0.20% and c by 0.60%.", "The r²SCAN+U gap changes by −10 meV when squeezed and by +14 meV when stretched, so dE/d ln V is 0.61 eV and dE/dP is −4.7 meV per GPa.", "The least direct gap changes by −37 meV when squeezed and by −33 meV when stretched. Those make no single slope. The squeezed side alone gives a dE/d ln V of 1.87 eV and the stretched side −1.66, and neither counts as a result.", "The integral of the spin density's size, which is 0.48 μB per atom, changes by −0.35% when squeezed and by +0.33% when stretched, so d ln m/d ln V is 0.17.", "A slope of under 1 eV in the volume is within the method's error, so even its sign is unsure.", "The remaining notes are on the crystal's structure and ground state.", "One compound that might be among its lowest competing phases, Cu₅Co₁₉O₃₂ (structure by analogy, space group R3m, with 56 atoms in its primitive cell), went uncalculated, so the energy above the hull may be too low.", "Another structure of this formula, one from the Materials Project in space group P4mm, lies 6 meV per atom below the crystal.", "The crystal has moments on Cu, which has no U, and in our tests on such compounds the gap in r²SCAN+U was typically a third of HSE06's."]}, "run_times": {"this_property": ["r²SCAN+U relaxation in a fixed cell, 5 runs (36 atoms, 100 k-points, spin-polarised): from 33 s (2 steps) to 2.3 min (4 steps) on 16 vCPUs, summing to 6.7 min.", "r²SCAN+U single point with band energies, 3 runs (36 atoms, 100 k-points, bands at 32 k-points, spin-polarised): 27 to 56 s each on 16 vCPUs, summing to 2.2 min.", "Together these used 2.4 vCPU-hours."]}}